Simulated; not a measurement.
{"formula": "Sn2VF6", "space_group": "P-3m1", "property": "Mössbauer parameters", "of": {"nucleus": "119Sn"}, "method": {"name": "r²SCAN", "program": "dft", "known_error": "In our tests its isomer shifts missed 27 measured ones by 0.12 mm/s on average, and its splittings were typically a quarter off, and too large for tin(II)."}, "notes": ["The parameters are for atoms at rest. Velocities are for the γ ray of 23.87 keV. They are calculated without the U, on the structure and in the magnetic order that r²SCAN+U gave. The splitting has the sign of eQVzz, for the excited level's tabulated quadrupole moment Q of −132 mb (Stone, IAEA, INDC(NDS)-0833, 2021).", "The hyperfine field rests on the calculated magnetic order, leaves out its orbital and dipolar parts, and isn't given as a value. At Sb in Pd₂MnSb it was 15% too large (Phys. Rev. C 13, OSTI 7362589).", "The isomer shift is against CaSnO₃ or SnO₂, from the density at the nucleus by a straight line that is fitted to the measured shifts of 27 sites. How well it ranks similar crystals hasn't been tested.", "Spin–orbit coupling is left out, which can move the gradients at and beside Sn. In our tests it moved some heavy elements' by next to nothing, and Bi's in Bi₂Se₃ by over half.", "The gradients are those of the magnetic state, whose order, uneven filling of the orbitals or slight distortion can give a site a gradient or an asymmetry that the structure's symmetry forbids.", "The remaining notes are on the crystal's structure and ground state.", "In our tests on five chlorides and bromides, the gap in r²SCAN with a U was up to 1.5 eV too narrow. We have tested no fluoride, whose gap may be several eV too narrow.", "r²SCAN+U can choose the wrong magnetic order, or give one to a crystal that really has none."], "caution": "The crystal's structure or ground state is in some doubt; see the notes after the results.", "values": {"sites": {"Sn": {"isomer_shift_mm_per_s": 3.54, "quadrupole_splitting_mm_per_s": 1.58, "Vzz_1e21_V_per_m2": -19.0, "asymmetry": 0, "Vzz_axis": "along c", "contact_hyperfine_field_T": null}}}, "structure": {"cell": {"a": 5.994, "c": 4.508}, "sites": [["Sn", "2d", "1/3", "2/3", 0.473], ["V", "1a", 0, 0, 0], ["F", "6i", 0.1735, 0.8265, 0.7575]], "relaxed_in": "r²SCAN+U (U = 1 eV on V)", "starting_structure": "a calculated one from the Alexandria database"}, "ground_state": {"method": "r²SCAN+U", "program": "dft", "energy_above_hull_meV_per_atom": 103, "magnetic_order": "antiferromagnetic"}, "notes_on_the_results": {"notes": ["At Sn the calculation gives a contact hyperfine field of size 2.0 T.", "By Löwdin's projections, Sn's valence shell holds 1.75 s and 1.13 p electrons, of which the p orbital along the axis of Vzz holds 0.48 electrons, and the two across it 0.33 each on average. These counts move charge from anions to cations, so they compare only between sites with like neighbours, and to about 0.03 electron. In our tests an imbalance of under 0.2 electron followed the gradient poorly. In a few test crystals an s electron was worth about +3.6 mm/s of shift, and a p electron −0.4.", "The remaining notes are on the crystal's structure and ground state.", "The crystal's relaxation moved far from the starting structure.", "The crystal's relaxation began in space group P-3 with 9 atoms in the primitive cell, and ended within 0.03 Å of the higher symmetry of space group P-3m1."]}, "run_times": {"this_property": ["r²SCAN single point (18 atoms, 36 k-points, spin-polarised): 15 s on 4 vCPUs (Intel Xeon).", "r²SCAN single point (18 atoms, 196 k-points, spin-polarised): 18 s on 16 vCPUs (Intel Xeon).", "r²SCAN single point with electric field gradients (18 atoms, 196 k-points, spin-polarised): 13 s on 16 vCPUs (Intel Xeon).", "r²SCAN single point (18 atoms, 196 k-points, spin-polarised): 23 s on 16 vCPUs (Intel Xeon).", "Together these used 15 vCPU-minutes."]}}